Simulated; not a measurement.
{"formula": "Sr2NpO2N2", "space_group": "I4/mmm", "property": "refractive index and optical absorption", "method": {"name": "r²SCAN by independent particles, moved to HSE06's gap, without excitons, local fields, phonons or spin–orbit coupling", "program": "dft", "known_error": "We have no test on magnets, and in our tests on 54 other crystals with direct gaps over 1.2 eV, it missed the refractive index measured below the gap by 3% on average."}, "notes": ["Spin–orbit coupling, which is left out, splits a partly filled f shell, and may change the gap and this spectrum markedly.", "The onsets share the error of HSE06's gap. We have no test on such magnets, and in our tests on four magnetic dioxides of actinides HSE06 missed the measured gap by 0.3 eV on average.", "The remaining notes are on the crystal's structure and ground state.", "A partly filled 5f shell has several states in r²SCAN, and a calculation can end in one that is up to 0.1 eV per atom above the lowest, with another gap and another ranking of the magnetic orders.", "The ground state's moments on neptunium are the spins alone, without the orbital moments that spin–orbit coupling brings. The real moments on neptunium, and their order, may be quite different, or they may vanish.", "r²SCAN puts the filled 5f levels of neptunium too high and the empty ones too low, so the real gap may be much wider than r²SCAN's.", "With spin–orbit coupling a gap in r²SCAN is usually too narrow, so it needn't be nearer the real one than the gap without.", "r²SCAN can choose the wrong magnetic order, or give one to a crystal that really has none."], "structure": {"cell": {"a": 4.176, "c": 13.008}, "sites": [["Sr", "4e", 0, 0, 0.3533], ["Np", "2a", 0, 0, 0], ["O", "4e", 0, 0, 0.1669], ["N", "4c", 0, 0.5, 0]], "relaxed_in": "r²SCAN", "starting_structure": "a calculated one from the Alexandria database"}, "values": {"refractive_index_at_long_wavelengths": 2.58, "electronic_permittivity": 6.65, "refractive_index_at_589_nm": 2.71, "refractive_index_at_589_nm_by_polarisation": {"across c": 2.89, "along c": 2.34}, "birefringence_at_long_wavelengths": 0.522, "birefringence_at_589_nm": 0.548, "abbe_number": null, "onset_of_direct_absorption_at_1_per_μm_eV": 1.79, "onset_above_band_gap_eV": 0.0, "onset_of_direct_absorption_at_10_per_μm_eV": 1.84, "direct_absorption_at_589_nm_per_μm": 10, "efficiency_of_an_ideal_solar_cell_0.5_μm_thick_by_direct_absorption_percent": 27.3}, "ground_state": {"method": "r²SCAN", "program": "dft", "energy_above_hull_meV_per_atom": 2, "magnetic_order": "antiferromagnetic"}, "notes_on_the_results": {"notes": ["Every transition is moved up by 0.46 eV, which makes the least direct gap 1.79 eV, as in HSE06. That is also its band gap.", "The transition across r²SCAN's least direct gap is allowed: its Kane energy 2|p|²/m is 2.65 eV, as a mean over polarisations (4.0 across c and 0.00 along c). That is summed over the 2 transitions within about 0.03 eV of the lowest.", "Some polarisation reaches 1 per μm at 1.79 eV, and at 3.19 eV all of them do, a spread of 1.40 eV. By axis, it is first reached at 1.79 eV across c and 3.19 eV along c.", "Up to 9 eV, the mean ε₂, smoothed by 0.1 eV, has 5 peaks, of which the lowest in energy and the most prominent are 2.9 at 2.0 eV, 6.8 at 3.7 eV, 7.3 at 5.1 eV and 4.6 at 8.4 eV.", "Light of 589 nm lies above the direct gap, so the index there is the real part of a complex one, which we haven't tested and which can change fast with the wavelength. The mean index doesn't rise from 656 nm to 486, where it is 2.98 and 2.71, so it has no Abbe number.", "Sunlight (AM1.5G) offers 19.8 mA/cm² above the band gap of 1.79 eV, of which a film 500 nm thick on a mirror, with no reflection at its front, absorbs 19.9. With only the radiative loss of a perfect absorber with that gap, a film's efficiency would be 27.3%.", "In a magnet one shift for all transitions is crude, and those within an ion's own shell, which colour many such crystals, are missing. With Np, spin–orbit coupling could lower the edge by anything from almost nothing to about 1.2 eV, and no value from this spectrum is corrected for that. If p, d or f levels of Np form a band edge, spin–orbit coupling mixes them, which can shrink the spread between polarisations. r²SCAN misplaces the f levels of Np, so the transitions from or to them are unreliable."]}, "run_times": {"this_property": ["HSE06 single point with band energies, 2 runs (14 atoms, 36 k-points, bands at 4 k-points, spin-polarised): 1.9 to 3.5 min each on 16 vCPUs.", "PBEsol+U single point, 2 runs (14 atoms, 3×3×3 k-mesh, spin-polarised): 7 to 33 s each on 4 vCPUs.", "PBEsol+U search for the lowest filling of the orbitals (14 atoms, 3×3×3 k-mesh, spin-polarised, light settings): 15 s on 4 vCPUs (Intel Xeon).", "r²SCAN single point with independent-particle optics, 2 runs (14 atoms, 200 k-points, spin-polarised): 32 s (1 k-point for the optics, 63 empty bands) and 5.7 min (91 empty bands, k·p interpolation between the k-points) on 16 vCPUs.", "Together these used 3.2 vCPU-hours."]}}